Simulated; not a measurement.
{"material": "amorphous Si₇₆Y₁₇B₇ oxide", "family": "silicate glasses and oxynitrides", "design": {"base": "Si", "second": "Y", "second_percent": 17, "third": "B", "third_percent": 7, "fourth": null, "fourth_percent": 0, "nitrogen": 0}, "nominal_atomic_percent": {"B": 2.43, "O": 65.28, "Si": 26.39, "Y": 5.9}, "method": "The learned potential PET-MAD-S 1.6 cooled 6 melts of about 98 atoms (starting temperature 4300 to 4500 K) at 120 K/ps, with its pressure corrected to DFT's, to 45% of their starting temperature, and then to 300 K in a few ps. r²SCAN+rVV10 then relaxed each glass's atoms and volume at 0 K. Springs kept the hot anions from pairing. So fast a quench leaves more disorder than a real glass has, and the composition may really crystallise or unmix. VASP then calculated the cells in r²SCAN+rVV10 at one k-point, without spin. A cell counts as relaxed if no force is over 0.15 eV/Å. A learned potential proposes how the ions follow a strain or a field, and directions in which it slides are pinned. That can leave one cell's modulus a fifth too high. The moduli are Voigt's averages, an upper bound. Neighbours are counted within 1.32 times the cation's usual distance to its three nearest anions, and their means are over the cations. The mean bond length averages each kind of bond's median. The formation energy is from the elements' crystals and molecules, whose runs had their own cutoff and k-meshes, with no correction. The electrons' responses are plain r²SCAN's. The spectrum is of independent electrons on a finer mesh, with the empty bands raised by HSE06's shift. Tauc's line is fitted where α is 30,000 to 200,000 per cm, and no gap is given where it ends well below the cells' lowest transitions. The index is at 633 nm, from ε∞ in a finite field, with that spectrum's dispersion.", "check_against_measurements": {"summary": "Against measurements on dense films and bulk glasses of oxides and oxynitrides, this method's mean error, and its root-mean-square error in a change, were: density 1% low and 5% (45 cases); Young's modulus 18% low and 21% (29 cases); index 1% high and 3% (34 cases); dielectric constant κ 3% low and 37% (76 cases); Tauc gap 13% low and 23% (31 cases, and 1 with no value). Over amorphous materials of all sorts, they were 1% high and 2% for 50 bond lengths, and 1% high and 13% for 53 coordination numbers. No formation energy or thermal conductivity was compared.", "properties": {"density": {"bar": "met", "least_change_taken_as_resolved": "12%"}, "Young's modulus": {"bar": "missed, with an error in a change of 21% (23% among films), against a bar of 11% and 64% for predicting no change", "least_change_taken_as_resolved": "26%"}, "refractive index": {"bar": "missed, with an error in a change of 4.1% among films, against a bar of 3.5% and 19% for predicting no change", "least_change_taken_as_resolved": "7%"}, "dielectric constant κ": {"bar": "missed, with an error in a change of 37% (45% among films), against a bar of 15% and 90% for predicting no change", "least_change_taken_as_resolved": "57%"}, "Tauc gap": {"bar": "missed, with an error in a change of 23%, against a bar of 9% and 39% for predicting no change", "least_change_taken_as_resolved": "26%"}, "mean bond length": {"bar": "missed, with an error in a change of 2.7% among films, against a bar of 2% and 22% for predicting no change", "least_change_taken_as_resolved": "4%"}, "mean coordination number": {"bar": "missed, with an error in a change of 13% (15% among films), against a bar of 10% and 69% for predicting no change", "least_change_taken_as_resolved": "17%"}}}, "caution": "Some of these results are doubtful; see the notes after them.", "density_g_per_cm3": {"mean": 2.736, "standard_error": 0.046, "cells": 6}, "youngs_modulus_gpa": {"mean": 65.676, "standard_error": 4.446, "cells": 6}, "refractive_index": {"mean": 1.556, "standard_error": 0.012, "cells": 4}, "static_dielectric_constant": {"mean": 5.474, "standard_error": 0.248, "cells": 4}, "tauc_gap_ev": {"mean": 6.647, "standard_error": 0.086, "cells": 4}, "mean_coordination": {"mean": 4.25, "standard_error": 0.05, "cells": 6}, "mean_bond_length_angstrom": {"mean": 1.771, "standard_error": 0.012, "cells": 6}, "formation_energy_ev_per_atom": {"mean": -3.066, "standard_error": 0.01, "cells": 6}, "reuss_lower_bound_on_youngs_modulus_gpa": 56.8, "neighbours": {"B": {"O": {"number": 2.857, "median_distance_angstrom": 1.369}}, "O": {"B": {"number": 0.104, "median_distance_angstrom": 1.369}, "Si": {"number": 1.63, "median_distance_angstrom": 1.622}, "Y": {"number": 0.523, "median_distance_angstrom": 2.312}}, "Si": {"O": {"number": 4.013, "median_distance_angstrom": 1.622}}, "Y": {"O": {"number": 5.912, "median_distance_angstrom": 2.312}}}, "spectrum": {"note": "Near and below the gap it includes the defect states that so fast a quench leaves.", "photon_energy_ev": [5.6, 6.1, 6.6, 7.1, 7.6, 8.1, 8.6, 9.1, 9.6], "epsilon_2": [0.0, 0.002, 0.022, 0.1, 0.271, 0.531, 0.939, 1.173, 1.404]}, "notes_on_the_results": {"known_limit": "Over the 6 cells of amorphous Si₇₆Y₁₇B₇ oxide, 2 of the 14 B atoms have only two neighbours. The learned potential's fast quench often leaves such atoms, so boron's coordination here, and the properties that depend on it, needn't be a real glass's.", "remarks": ["HSE06's highest filled and lowest empty levels at Γ, which may be a defect's, lie 5.66, 5.72, 6.08, 5.89 eV apart in the cells. It puts the six levels on each side of the gap 1.17 eV further apart, on average, than r²SCAN does.", "Tauc's line is fitted to the cells' mean r²SCAN spectrum of independent electrons, raised by that much, where α is 30,000 to 200,000 cm⁻¹. α first reaches 10,000 cm⁻¹ at 6.90 eV and 100,000 cm⁻¹ at 8.00 eV.", "The cells' own indices are 1.549, 1.527, 1.564, 1.582, and those cells' mean density is 2.720 g/cm³."]}, "run_times": ["melt and quench on the learned potential PET-MAD-S 1.6 (with VASP's single points, to correct its pressure), 6 runs (98 atoms): 6,956 to 8,759 s each on 4 vCPUs (AMD EPYC).", "r²SCAN+rVV10 relaxation in VASP, 6 runs (98 atoms): 244 to 967 s each on 16 vCPUs (AMD EPYC, Intel Xeon).", "r²SCAN response to a field in VASP, 4 runs (98 atoms): 1,229 to 2,014 s each on 16 vCPUs (AMD EPYC).", "r²SCAN+rVV10 force constants in VASP, 4 runs (98 atoms): 377 to 905 s each on 16 vCPUs (AMD EPYC, Intel Xeon).", "r²SCAN+rVV10 elastic constants in VASP, 6 runs (98 atoms): 681 to 2,600 s each on 16 vCPUs (AMD EPYC, Intel Xeon).", "HSE06 levels in VASP, 4 runs (98 atoms): 123 to 208 s each on 16 vCPUs (AMD EPYC, Intel Xeon).", "r²SCAN optical spectrum in VASP, 4 runs (98 atoms): 477 to 693 s each on 16 vCPUs (AMD EPYC, Intel Xeon).", "r²SCAN response to a field in VASP (again, by damped steps, as the Born charges had missed their sum rule) (98 atoms): 1,943 s on 16 vCPUs (AMD EPYC)."]}